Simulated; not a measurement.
{"formula": "YNiRh2", "space_group": "R-3m", "property": "Bader charges", "method": {"name": "r²SCAN, with Bader's analysis of the density", "program": "our DFT code", "known_error": "In our tests on over 100 crystals, our DFT code's and VASP's mean charges of an element differed by 0.01 e in the median, and by about 0.3 e at most, in perchlorates, where our DFT code's match a calculation with all the electrons."}, "notes": ["Sites are numbered by element in the order of the structure's list, and are given only where an element's atoms differ by 0.05 e or more.", "A Bader charge is not an oxidation state: in a salt it's usually smaller, and in an alloy it also counts how the atoms share the space.", "Our own script averages the atoms' charges, and gives any maximum of the density on a bond between two like atoms of a non-metal or metalloid to those atoms.", "Electrons between the atoms, as in an electride, count as an atom's unless the density has a maximum there."], "values": {"mean_charges_e": {"Y": 1.7, "Ni": -0.19, "Rh": -0.76}, "charges_of_unlike_sites_e": {"Y1": 1.79, "Y2": 1.66, "Ni1": -0.35, "Ni2": -0.11}, "mean_basin_volumes_Å3": {"Y": 14.5, "Ni": 13.2, "Rh": 18.4}}, "structure": {"cell": {"a": 5.231, "c": 24.488}, "sites": [["Y", "3a", 0, 0, 0], ["Y", "6c", 0, 0, 0.1403], ["Ni", "3b", 0, 0, 0.5], ["Ni", "6c", 0, 0, 0.3329], ["Rh", "18h", 0.1664, 0.8336, 0.2517]], "relaxed_in": "r²SCAN", "starting_structure": "a calculated one from the Alexandria database"}, "ground_state": {"method": "r²SCAN", "program": "our DFT code", "energy_above_hull_meV_per_atom": 21, "magnetic_order": "none"}, "run_times": {"this_property": ["Our DFT code, r²SCAN single point with Bader charges (12 atoms, 500 k-points): 45 s on 4 vCPUs (AMD EPYC)."]}}